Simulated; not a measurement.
{"material": "amorphous Al₀.₅P₀.₅O₁.₄₅N₀.₃₆ on InGaAs₂", "family": "amorphous insulators on silicon, germanium and other cubic channels", "design": {"channel": "InGaAs2", "host": "P", "guest": "Al", "share": 0.5, "nitrogen": 0.2}, "what": "one periodic stack of amorphous Al₀.₅P₀.₅O₁.₄₅N₀.₃₆ and InGaAs₂(001), with two interfaces", "formula": "Al30Ga24In24As40N24O96P30", "method": "A stack is periodic, with two abrupt interfaces on InGaAs₂(001), and has no native oxide, interlayer, hydrogen or fixed charge. Both of the channel's faces end in Ga and In. The insulator has just enough extra anions to take the electrons of the faces' cut bonds. The channel is an unstrained, ordered cell of eight atoms, and not a random alloy. The insulator was melted and quenched between the faces by the learned potential PET-MAD, with every mass set to 25 u, under restraints that keep the channel whole, its back bonds free of anions, the anions apart and the film unpolarised. Then r²SCAN relaxed it for up to about eight steps at one k-point, with the channel's inner planes held, and lined up the two sides by the potentials at their atoms. The insulator's edges are medians over 6 cells of the glass alone, which PET-MAD quenched and r²SCAN relaxed. They are from PBE0 with 1/ε∞ of exact exchange, in one snapshot of PET-MAD's zero-point and 300 K vibrations. The channel's edges are HSE06's at r²SCAN's lattice, with the valence edge raised as spin–orbit coupling raises r²SCAN's. The code is our DFT code, but for the channel's lattice and spin–orbit shift and the glass's ε∞, which are VASP's.", "check_against_measurements": {"summary": "This method failed its check, against internal photoemission from one group on 12 channels and photoemission from seven groups on silicon. Between channels, a change in the insulator's conduction edge over the channel's valence edge was 0.68 eV off (root mean square), where 0.5 was allowed and predicting no change gives 0.70. A change of insulator was 0.69 eV off for electrons, against 0.64, and 0.87 for holes, against 0.92. Without silica, both were about twice as far off as predicting no change. Against internal photoemission, the conduction edges of insulators other than silica lay 0.5 eV too low on silicon, on average, and 0.5 eV too high on germanium. Barriers for holes were 0.7 eV too high on average, and Al₂O₃'s and HfO₂'s on silicon 0.9 to 2.3 eV too high. Nine of the alloy channels weren't compared, SiGe among them. The channel's gap, which the barrier for electrons subtracts, is unchecked, as are the density, the permittivity and the bonds.", "properties": {}}, "caveats": ["The potential feels no long-range field, and it sets where the ions near the interface end up, and so the interface's dipole. Melting eight pairs again in r²SCAN moved their mean barriers by up to 0.7 eV, and the standard errors leave that out.", "A stack has a gap if r²SCAN gives it over 0.3 eV at its one k-point. The others are averaged in, and the mean is unsound if they are the majority.", "By our own rule, a cell is partly crystallised if its cations' strongest Bragg peak is over half a perfect crystal's. Glassy ones have 0.15 to 0.4 of it, and some lie between.", "The hybrid's gaps of these glasses can miss those of real films by about 2 eV either way. Silica's is 9.9 eV against a measured 8.9 (Afanas'ev and Stesmans, 2000)."], "against_photoemission": "This very pair wasn't compared. In the check's Al₂O₃ on InGaAs₂, the insulator's conduction edge over the channel's valence edge is 0.27 eV below one group's measured value, and the barrier for holes is 1.33 eV above what follows from that group's gap of the insulator. Nitrogen moves the valence edge, and this design may miss by another amount.", "this_stack": {"electron_barrier_ev": 4.462, "hole_barrier_ev": 2.393, "r2scan_gap_at_one_k_point_ev": 0.812}, "mean_of_all_stacks": {"electron_barrier_ev": 4.229, "hole_barrier_ev": 2.625, "percent_with_a_gap": 60.0}, "partly_crystallised": false, "strongest_bragg_peak_of_the_cations": 0.121, "mean_atom_of_the_channel_faces": {"bonds_to_insulator_anions": 2.188, "bonds_to_insulator_cations": 0.375, "bonds_along_the_face": 0.0, "share_with_under_four_bonds": 0.062}, "largest_force_left_ev_angstrom": 0.08, "quench_ps": 14.1, "structure_from_learned_potential": {"lattice_angstrom": [[11.782, 0.0, 0.0], [0.0, 11.782, 0.0], [0.0, 0.0, 35.417]], "sites_fractional": [["Ga", 0.9825, 0.0142, 0.409], ["In", 0.2437, 0.2707, 0.409], ["Ga", 0.0186, 0.5074, 0.3971], ["In", 0.2684, 0.7557, 0.4229], ["Ga", 0.5371, 0.0302, 0.415], ["In", 0.7654, 0.3038, 0.4252], ["Ga", 0.4522, 0.4807, 0.4097], ["In", 0.7758, 0.752, 0.4211], ["As", 0.1176, 0.3699, 0.3598], ["As", 0.3895, 0.1302, 0.3763], ["As", 0.1122, 0.8697, 0.3796], ["As", 0.3867, 0.6431, 0.3723], ["As", 0.606, 0.3744, 0.3753], ["As", 0.8693, 0.1493, 0.3731], ["As", 0.6303, 0.8775, 0.3791], ["As", 0.8916, 0.641, 0.3697], ["Ga", 0.9917, 0.2428, 0.328], ["In", 0.2495, 0.9988, 0.3357], ["Ga", 0.0107, 0.7575, 0.3306], ["In", 0.2604, 0.5124, 0.3299], ["Ga", 0.5015, 0.2499, 0.3321], ["In", 0.7532, 0.005, 0.3329], ["Ga", 0.5073, 0.7574, 0.3323], ["In", 0.7454, 0.5003, 0.3342], ["As", 0.1151, 0.125, 0.2911], ["As", 0.385, 0.375, 0.2911], ["As", 0.1151, 0.625, 0.2911], ["As", 0.385, 0.875, 0.2911], ["As", 0.6151, 0.125, 0.2911], ["As", 0.885, 0.375, 0.2911], ["As", 0.6151, 0.625, 0.2911], ["As", 0.885, 0.875, 0.2911], ["Ga", 0.0, 0.0, 0.2495], ["In", 0.25, 0.25, 0.2495], ["Ga", 0.0, 0.5, 0.2495], ["In", 0.25, 0.75, 0.2495], ["Ga", 0.5, 0.0, 0.2495], ["In", 0.75, 0.25, 0.2495], ["Ga", 0.5, 0.5, 0.2495], ["In", 0.75, 0.75, 0.2495], ["As", 0.1151, 0.375, 0.2079], ["As", 0.385, 0.125, 0.2079], ["As", 0.1151, 0.875, 0.2079], ["As", 0.385, 0.625, 0.2079], ["As", 0.6151, 0.375, 0.2079], ["As", 0.885, 0.125, 0.2079], ["As", 0.6151, 0.875, 0.2079], ["As", 0.885, 0.625, 0.2079], ["Ga", 0.0, 0.25, 0.1663], ["In", 0.25, 0.0, 0.1663], ["Ga", 0.0, 0.75, 0.1663], ["In", 0.25, 0.5, 0.1663], ["Ga", 0.5, 0.25, 0.1663], ["In", 0.75, 0.0, 0.1663], ["Ga", 0.5, 0.75, 0.1663], ["In", 0.75, 0.5, 0.1663], ["As", 0.1151, 0.125, 0.1247], ["As", 0.385, 0.375, 0.1247], ["As", 0.1151, 0.625, 0.1247], ["As", 0.385, 0.875, 0.1247], ["As", 0.6151, 0.125, 0.1247], ["As", 0.885, 0.375, 0.1247], ["As", 0.6151, 0.625, 0.1247], ["As", 0.885, 0.875, 0.1247], ["Ga", 0.0069, 0.9948, 0.0864], ["In", 0.2529, 0.2477, 0.0817], ["Ga", 0.9952, 0.51, 0.083], ["In", 0.2542, 0.7436, 0.0815], ["Ga", 0.4951, 0.0006, 0.0843], ["In", 0.7382, 0.2625, 0.0861], ["Ga", 0.4947, 0.5083, 0.0819], ["In", 0.7523, 0.7435, 0.083], ["As", 0.12, 0.3892, 0.0448], ["As", 0.3823, 0.1128, 0.0386], ["As", 0.1233, 0.8797, 0.0424], ["As", 0.3847, 0.6253, 0.0339], ["As", 0.613, 0.3848, 0.041], ["As", 0.8819, 0.1281, 0.0555], ["As", 0.6056, 0.871, 0.0452], ["As", 0.8739, 0.6178, 0.0368], ["Ga", 0.9947, 0.2509, 0.0166], ["In", 0.2531, 0.9875, 0.9912], ["Ga", 0.9623, 0.7914, 0.0115], ["In", 0.2564, 0.4775, 0.9932], ["Ga", 0.49, 0.2602, 0.0043], ["In", 0.7546, 0.0016, 0.0165], ["Ga", 0.4905, 0.7783, 0.9963], ["In", 0.7366, 0.4762, 0.9869], ["Al", 0.4486, 0.4245, 0.6839], ["Al", 0.9186, 0.8963, 0.4915], ["N", 0.2927, 0.6977, 0.8063], ["O", 0.6818, 0.6342, 0.7459], ["O", 0.5469, 0.1494, 0.7371], ["O", 0.8485, 0.8722, 0.5958], ["O", 0.9949, 0.2436, 0.9292], ["P", 0.4293, 0.2643, 0.5267], ["O", 0.2537, 0.9898, 0.6374], ["P", 0.0485, 0.5826, 0.6591], ["Al", 0.7487, 0.3279, 0.8804], ["N", 0.4215, 0.5091, 0.7821], ["O", 0.7856, 0.2923, 0.9268], ["P", 0.0265, 0.4107, 0.4617], ["O", 0.7405, 0.7656, 0.5472], ["O", 0.2807, 0.6234, 0.4622], ["N", 0.1361, 0.9712, 0.945], ["Al", 0.9282, 0.2214, 0.813], ["Al", 0.8411, 0.0703, 0.8568], ["N", 0.171, 0.7585, 0.9132], ["P", 0.283, 0.8373, 0.8068], ["O", 0.8027, 0.628, 0.8049], ["P", 0.1365, 0.3827, 0.8272], ["P", 0.4006, 0.9405, 0.4869], ["O", 0.0066, 0.6966, 0.6428], ["O", 0.018, 0.3897, 0.5036], ["Al", 0.0298, 0.0865, 0.9474], ["O", 0.8623, 0.977, 0.4523], ["O", 0.5545, 0.9193, 0.7485], ["N", 0.9308, 0.645, 0.8903], ["O", 0.6987, 0.1749, 0.6508], ["O", 0.3027, 0.7183, 0.6769], ["O", 0.3982, 0.2171, 0.7807], ["Al", 0.0403, 0.7405, 0.881], ["Al", 0.9798, 0.7919, 0.6056], ["P", 0.5206, 0.8785, 0.5654], ["P", 0.6449, 0.5346, 0.4588], ["Al", 0.5551, 0.1469, 0.4841], ["Al", 0.0252, 0.1767, 0.4681], ["O", 0.0924, 0.8859, 0.6032], ["O", 0.8491, 0.1924, 0.6014], ["O", 0.4349, 0.9584, 0.5873], ["O", 0.4759, 0.3695, 0.8324], ["P", 0.1559, 0.9998, 0.6086], ["O", 0.5945, 0.8245, 0.8106], ["O", 0.3023, 0.1477, 0.925], ["P", 0.2632, 0.6119, 0.6937], ["P", 0.7699, 0.1618, 0.6888], ["P", 0.2945, 0.0822, 0.8869], ["N", 0.6346, 0.5163, 0.8104], ["O", 0.7006, 0.4192, 0.4657], ["O", 0.1003, 0.1752, 0.5109], ["O", 0.6549, 0.1376, 0.4401], ["Al", 0.643, 0.8631, 0.8575], ["O", 0.7235, 0.0165, 0.958], ["O", 0.6059, 0.3047, 0.8892], ["N", 0.4799, 0.0256, 0.4641], ["O", 0.5993, 0.7299, 0.6886], ["N", 0.8781, 0.3309, 0.9897], ["N", 0.3012, 0.943, 0.8943], ["O", 0.2495, 0.593, 0.8724], ["O", 0.0536, 0.9361, 0.5026], ["O", 0.2392, 0.3042, 0.829], ["O", 0.3227, 0.5011, 0.682], ["Al", 0.7264, 0.5956, 0.8477], ["Al", 0.4519, 0.8446, 0.922], ["O", 0.6626, 0.6188, 0.4911], ["Al", 0.9665, 0.1844, 0.6331], ["O", 0.8947, 0.1583, 0.6763], ["Al", 0.3776, 0.2552, 0.828], ["O", 0.6875, 0.1199, 0.5091], ["O", 0.7236, 0.0523, 0.705], ["N", 0.6451, 0.9524, 0.5672], ["O", 0.7636, 0.3676, 0.6289], ["O", 0.9071, 0.0242, 0.9232], ["O", 0.5428, 0.2333, 0.9546], ["O", 0.4908, 0.3676, 0.642], ["Al", 0.092, 0.0072, 0.8411], ["O", 0.3854, 0.7158, 0.9064], ["N", 0.885, 0.8999, 0.9848], ["P", 0.2704, 0.6629, 0.9114], ["O", 0.9462, 0.5032, 0.6624], ["Al", 0.6269, 0.1103, 0.5552], ["P", 0.5161, 0.8325, 0.7769], ["Al", 0.7347, 0.3165, 0.7571], ["O", 0.4507, 0.3482, 0.5587], ["O", 0.6785, 0.7119, 0.8743], ["O", 0.8558, 0.7616, 0.4772], ["N", 0.9686, 0.0804, 0.8292], ["O", 0.3902, 0.8743, 0.9686], ["O", 0.3972, 0.8917, 0.7962], ["O", 0.5165, 0.5256, 0.4542], ["Al", 0.399, 0.0282, 0.6374], ["O", 0.7435, 0.2704, 0.7098], ["N", 0.3107, 0.4277, 0.4278], ["O", 0.4202, 0.3553, 0.9129], ["O", 0.8508, 0.5631, 0.5318], ["N", 0.1288, 0.586, 0.6926], ["O", 0.0383, 0.3255, 0.8063], ["Al", 0.6958, 0.7223, 0.9255], ["O", 0.5447, 0.5215, 0.7055], ["O", 0.0942, 0.3991, 0.868], ["P", 0.7678, 0.8841, 0.5616], ["O", 0.7338, 0.5637, 0.681], ["N", 0.2061, 0.042, 0.5692], ["P", 0.8248, 0.9419, 0.9464], ["O", 0.3654, 0.8425, 0.4618], ["O", 0.5692, 0.7589, 0.9503], ["Al", 0.8062, 0.5015, 0.6455], ["O", 0.7444, 0.967, 0.8545], ["N", 0.1021, 0.5148, 0.4454], ["O", 0.2999, 0.2442, 0.5237], ["O", 0.0985, 0.6992, 0.8374], ["O", 0.0655, 0.0817, 0.6248], ["O", 0.8278, 0.2325, 0.7791], ["O", 0.1928, 0.3657, 0.9429], ["O", 0.1181, 0.516, 0.6219], ["N", 0.5775, 0.3415, 0.7689], ["P", 0.9007, 0.5767, 0.571], ["O", 0.8765, 0.2013, 0.465], ["P", 0.3809, 0.628, 0.7695], ["O", 0.7893, 0.8421, 0.9216], ["O", 0.1537, 0.3699, 0.5697], ["O", 0.09, 0.2997, 0.4474], ["O", 0.2831, 0.6161, 0.7405], ["O", 0.8144, 0.5817, 0.6026], ["O", 0.8227, 0.2264, 0.8548], ["N", 0.4686, 0.7216, 0.7594], ["P", 0.7287, 0.5577, 0.7779], ["P", 0.6318, 0.6175, 0.7017], ["P", 0.2406, 0.5011, 0.4587], ["P", 0.895, 0.3243, 0.9463], ["P", 0.1949, 0.6159, 0.8311], ["O", 0.0714, 0.8988, 0.8794], ["P", 0.4828, 0.2536, 0.75], ["O", 0.2334, 0.4383, 0.4965], ["O", 0.1742, 0.1018, 0.8705], ["N", 0.1714, 0.5042, 0.8102], ["N", 0.1836, 0.9124, 0.8126], ["Al", 0.7808, 0.6776, 0.5108], ["O", 0.2574, 0.5811, 0.9433], ["O", 0.9759, 0.6827, 0.57], ["O", 0.6967, 0.5909, 0.423], ["O", 0.381, 0.1333, 0.8591], ["O", 0.3985, 0.1572, 0.6087], ["O", 0.4909, 0.0148, 0.6729], ["O", 0.7873, 0.4578, 0.7595], ["O", 0.8329, 0.9471, 0.5297], ["P", 0.5238, 0.4372, 0.7988], ["N", 0.9449, 0.4444, 0.9276], ["Al", 0.3181, 0.2894, 0.941], ["O", 0.0334, 0.3174, 0.6248], ["Al", 0.7764, 0.0929, 0.4698], ["Al", 0.4893, 0.2829, 0.6039], ["O", 0.9191, 0.4236, 0.4363], ["O", 0.0722, 0.1417, 0.9901], ["O", 0.5935, 0.4394, 0.9458], ["O", 0.2966, 0.0001, 0.5043], ["O", 0.4733, 0.8905, 0.5217], ["Al", 0.3571, 0.0816, 0.5656], ["N", 0.4787, 0.1363, 0.5361], ["N", 0.7752, 0.5936, 0.9424], ["O", 0.0888, 0.0859, 0.4363], ["P", 0.7372, 0.2477, 0.615], ["P", 0.8684, 0.5522, 0.9124], ["Al", 0.1643, 0.3204, 0.522], ["O", 0.4239, 0.3125, 0.7173], ["O", 0.7848, 0.4812, 0.8767], ["P", 0.1776, 0.8982, 0.9103], ["Al", 0.0784, 0.3729, 0.9143], ["N", 0.6361, 0.2308, 0.587], ["O", 0.5371, 0.8975, 0.888], ["O", 0.5253, 0.7605, 0.5764], ["P", 0.0732, 0.4125, 0.5996], ["O", 0.4877, 0.2857, 0.4879], ["P", 0.5443, 0.3359, 0.9262], ["Al", 0.1518, 0.0309, 0.5209], ["O", 0.3567, 0.3274, 0.9874], ["O", 0.9675, 0.4612, 0.5766], ["Al", 0.5729, 0.022, 0.7125]]}, "structure_after_r2scan": {"lattice_angstrom": [[11.782, 0.0, 0.0], [0.0, 11.782, 0.0], [0.0, 0.0, 35.417]], "sites_fractional": [["Ga", 0.9841, 0.0014, 0.4099], ["In", 0.2442, 0.262, 0.4088], ["Ga", 0.0178, 0.5004, 0.4], ["In", 0.2703, 0.742, 0.4254], ["Ga", 0.5361, 0.0228, 0.4154], ["In", 0.7691, 0.2925, 0.4262], ["Ga", 0.4556, 0.4717, 0.4103], ["In", 0.7765, 0.744, 0.4234], ["As", 0.1165, 0.3663, 0.3607], ["As", 0.3909, 0.1246, 0.376], ["As", 0.1138, 0.8587, 0.3805], ["As", 0.3896, 0.6375, 0.3733], ["As", 0.6083, 0.3661, 0.3759], ["As", 0.8725, 0.1425, 0.3744], ["As", 0.6307, 0.8693, 0.3804], ["As", 0.8924, 0.6355, 0.3715], ["Ga", 0.9901, 0.2409, 0.3285], ["In", 0.2467, 0.9946, 0.3362], ["Ga", 0.0079, 0.754, 0.3309], ["In", 0.2584, 0.5106, 0.3309], ["Ga", 0.5003, 0.248, 0.3319], ["In", 0.7504, 0.0018, 0.334], ["Ga", 0.5067, 0.7558, 0.3328], ["In", 0.7438, 0.4973, 0.3349], ["As", 0.1151, 0.125, 0.2911], ["As", 0.385, 0.375, 0.2911], ["As", 0.1151, 0.625, 0.2911], ["As", 0.385, 0.875, 0.2911], ["As", 0.6151, 0.125, 0.2911], ["As", 0.885, 0.375, 0.2911], ["As", 0.6151, 0.625, 0.2911], ["As", 0.885, 0.875, 0.2911], ["Ga", 0.0, 0.0, 0.2495], ["In", 0.25, 0.25, 0.2495], ["Ga", 0.0, 0.5, 0.2495], ["In", 0.25, 0.75, 0.2495], ["Ga", 0.5, 0.0, 0.2495], ["In", 0.75, 0.25, 0.2495], ["Ga", 0.5, 0.5, 0.2495], ["In", 0.75, 0.75, 0.2495], ["As", 0.1151, 0.375, 0.2079], ["As", 0.385, 0.125, 0.2079], ["As", 0.1151, 0.875, 0.2079], ["As", 0.385, 0.625, 0.2079], ["As", 0.6151, 0.375, 0.2079], ["As", 0.885, 0.125, 0.2079], ["As", 0.6151, 0.875, 0.2079], ["As", 0.885, 0.625, 0.2079], ["Ga", 0.0, 0.25, 0.1663], ["In", 0.25, 0.0, 0.1663], ["Ga", 0.0, 0.75, 0.1663], ["In", 0.25, 0.5, 0.1663], ["Ga", 0.5, 0.25, 0.1663], ["In", 0.75, 0.0, 0.1663], ["Ga", 0.5, 0.75, 0.1663], ["In", 0.75, 0.5, 0.1663], ["As", 0.1151, 0.125, 0.1247], ["As", 0.385, 0.375, 0.1247], ["As", 0.1151, 0.625, 0.1247], ["As", 0.385, 0.875, 0.1247], ["As", 0.6151, 0.125, 0.1247], ["As", 0.885, 0.375, 0.1247], ["As", 0.6151, 0.625, 0.1247], ["As", 0.885, 0.875, 0.1247], ["Ga", 0.0065, 0.9953, 0.0858], ["In", 0.2535, 0.247, 0.0809], ["Ga", 0.9967, 0.5072, 0.0828], ["In", 0.2546, 0.7433, 0.081], ["Ga", 0.4953, 0.9998, 0.0839], ["In", 0.7378, 0.263, 0.0859], ["Ga", 0.4959, 0.5068, 0.081], ["In", 0.7533, 0.7419, 0.0826], ["As", 0.1202, 0.3877, 0.0438], ["As", 0.3822, 0.1097, 0.0381], ["As", 0.1237, 0.8793, 0.042], ["As", 0.3856, 0.6238, 0.0334], ["As", 0.6157, 0.3849, 0.0403], ["As", 0.8811, 0.1285, 0.0551], ["As", 0.6053, 0.8687, 0.0453], ["As", 0.8751, 0.6132, 0.0368], ["Ga", 0.9946, 0.2491, 0.0154], ["In", 0.2558, 0.9821, 0.9899], ["Ga", 0.9624, 0.7867, 0.0122], ["In", 0.2574, 0.4769, 0.9919], ["Ga", 0.4906, 0.2585, 0.0046], ["In", 0.7534, 0.0001, 0.0169], ["Ga", 0.4945, 0.7744, 0.9954], ["In", 0.745, 0.4701, 0.9857], ["Al", 0.45, 0.4164, 0.6824], ["Al", 0.9184, 0.8821, 0.4936], ["N", 0.2924, 0.693, 0.8042], ["O", 0.6833, 0.6217, 0.7447], ["O", 0.5535, 0.1458, 0.7333], ["O", 0.8497, 0.8544, 0.5987], ["O", 0.0018, 0.2378, 0.9288], ["P", 0.4372, 0.251, 0.5284], ["O", 0.2611, 0.9747, 0.6385], ["P", 0.0486, 0.5685, 0.6606], ["Al", 0.7486, 0.3213, 0.8785], ["N", 0.4258, 0.5046, 0.7835], ["O", 0.7925, 0.2822, 0.9238], ["P", 0.0301, 0.3954, 0.463], ["O", 0.7419, 0.7473, 0.5502], ["O", 0.2843, 0.6083, 0.4643], ["N", 0.137, 0.9655, 0.9448], ["Al", 0.9315, 0.2179, 0.8097], ["Al", 0.8338, 0.0673, 0.8487], ["N", 0.1726, 0.7565, 0.9112], ["P", 0.2818, 0.8336, 0.8039], ["O", 0.8044, 0.6231, 0.8038], ["P", 0.1424, 0.3757, 0.825], ["P", 0.4024, 0.93, 0.4891], ["O", 0.0057, 0.6836, 0.6457], ["O", 0.0254, 0.3728, 0.5049], ["Al", 0.0317, 0.0814, 0.9477], ["O", 0.8617, 0.9608, 0.4535], ["O", 0.5584, 0.9135, 0.7474], ["N", 0.933, 0.6396, 0.8879], ["O", 0.7096, 0.1576, 0.6507], ["O", 0.2995, 0.7057, 0.6759], ["O", 0.4088, 0.2031, 0.7791], ["Al", 0.0407, 0.7389, 0.8792], ["Al", 0.9824, 0.7775, 0.6081], ["P", 0.5217, 0.8656, 0.5662], ["P", 0.6457, 0.5203, 0.4614], ["Al", 0.556, 0.1324, 0.4852], ["Al", 0.028, 0.162, 0.4695], ["O", 0.0946, 0.872, 0.6063], ["O", 0.8607, 0.1749, 0.6021], ["O", 0.4352, 0.9475, 0.5863], ["O", 0.4816, 0.3585, 0.8312], ["P", 0.1594, 0.9857, 0.6114], ["O", 0.5908, 0.8172, 0.8096], ["O", 0.2979, 0.149, 0.9237], ["P", 0.2629, 0.5981, 0.6925], ["P", 0.7774, 0.1527, 0.6893], ["P", 0.2919, 0.0821, 0.8855], ["N", 0.6397, 0.507, 0.8101], ["O", 0.6975, 0.4023, 0.4666], ["O", 0.1079, 0.1621, 0.5115], ["O", 0.6546, 0.1259, 0.4405], ["Al", 0.642, 0.8562, 0.8559], ["O", 0.7212, 0.0084, 0.9587], ["O", 0.6075, 0.2988, 0.8899], ["N", 0.4764, 0.0141, 0.4641], ["O", 0.6132, 0.7197, 0.6863], ["N", 0.8803, 0.3284, 0.9872], ["N", 0.3, 0.9443, 0.8936], ["O", 0.2509, 0.5907, 0.8711], ["O", 0.0539, 0.9234, 0.5043], ["O", 0.2439, 0.2971, 0.8206], ["O", 0.3218, 0.4887, 0.6792], ["Al", 0.7282, 0.5908, 0.8465], ["Al", 0.4569, 0.8403, 0.9214], ["O", 0.6611, 0.596, 0.4961], ["Al", 0.9754, 0.1715, 0.6351], ["O", 0.9035, 0.1505, 0.6786], ["Al", 0.3813, 0.2472, 0.8252], ["O", 0.6899, 0.0997, 0.509], ["O", 0.7318, 0.0445, 0.7068], ["N", 0.6481, 0.9357, 0.5694], ["O", 0.773, 0.3499, 0.6285], ["O", 0.9089, 0.0186, 0.9267], ["O", 0.5416, 0.2274, 0.9549], ["O", 0.5, 0.3541, 0.6423], ["Al", 0.0917, 0.0044, 0.839], ["O", 0.3876, 0.7163, 0.9037], ["N", 0.8797, 0.8933, 0.9872], ["P", 0.2733, 0.662, 0.9093], ["O", 0.9463, 0.4892, 0.664], ["Al", 0.633, 0.0928, 0.5557], ["P", 0.5155, 0.827, 0.7751], ["Al", 0.739, 0.3101, 0.7549], ["O", 0.4645, 0.3361, 0.5592], ["O", 0.6802, 0.7071, 0.8734], ["O", 0.8525, 0.7481, 0.4797], ["N", 0.9681, 0.0763, 0.8261], ["O", 0.3949, 0.8706, 0.968], ["O", 0.3968, 0.8869, 0.7928], ["O", 0.5177, 0.5158, 0.4551], ["Al", 0.4056, 0.0159, 0.6356], ["O", 0.7465, 0.2647, 0.7078], ["N", 0.3133, 0.4176, 0.4273], ["O", 0.4231, 0.3551, 0.9142], ["O", 0.8579, 0.5495, 0.5327], ["N", 0.129, 0.57, 0.6943], ["O", 0.0377, 0.3244, 0.806], ["Al", 0.7003, 0.7172, 0.9246], ["O", 0.5365, 0.5199, 0.7052], ["O", 0.1165, 0.3808, 0.8675], ["P", 0.7701, 0.866, 0.5643], ["O", 0.7287, 0.5379, 0.681], ["N", 0.2033, 0.0317, 0.5717], ["P", 0.8252, 0.9362, 0.9477], ["O", 0.3552, 0.8329, 0.4662], ["O", 0.5728, 0.7521, 0.9498], ["Al", 0.8081, 0.4845, 0.6456], ["O", 0.7449, 0.9582, 0.8514], ["N", 0.1058, 0.5003, 0.4476], ["O", 0.3066, 0.2266, 0.5305], ["O", 0.1005, 0.6973, 0.836], ["O", 0.0722, 0.0656, 0.6303], ["O", 0.8302, 0.2213, 0.7761], ["O", 0.1943, 0.3664, 0.9438], ["O", 0.1184, 0.5055, 0.6231], ["N", 0.5819, 0.336, 0.7672], ["P", 0.9049, 0.5625, 0.5722], ["O", 0.8791, 0.1856, 0.4662], ["P", 0.3846, 0.6203, 0.768], ["O", 0.7932, 0.8371, 0.9221], ["O", 0.1595, 0.3614, 0.5709], ["O", 0.0879, 0.2843, 0.4469], ["O", 0.2892, 0.6014, 0.739], ["O", 0.8166, 0.5669, 0.6033], ["O", 0.8175, 0.2221, 0.8505], ["N", 0.4708, 0.715, 0.7576], ["P", 0.7328, 0.5491, 0.7771], ["P", 0.6333, 0.6054, 0.7004], ["P", 0.2448, 0.4861, 0.4595], ["P", 0.8995, 0.3184, 0.9437], ["P", 0.196, 0.6135, 0.8295], ["O", 0.0715, 0.8978, 0.8784], ["P", 0.4881, 0.2467, 0.748], ["O", 0.242, 0.4165, 0.4963], ["O", 0.1727, 0.1009, 0.8685], ["N", 0.1704, 0.5005, 0.81], ["N", 0.1847, 0.9111, 0.8107], ["Al", 0.7799, 0.6609, 0.5131], ["O", 0.2652, 0.5826, 0.9421], ["O", 0.9817, 0.6672, 0.5726], ["O", 0.7029, 0.5817, 0.4277], ["O", 0.3806, 0.1327, 0.8586], ["O", 0.4036, 0.1458, 0.6077], ["O", 0.4996, 0.0032, 0.6709], ["O", 0.7948, 0.4492, 0.76], ["O", 0.8364, 0.9289, 0.5328], ["P", 0.5282, 0.4296, 0.798], ["N", 0.9489, 0.4374, 0.9244], ["Al", 0.3191, 0.2881, 0.9412], ["O", 0.042, 0.304, 0.6262], ["Al", 0.777, 0.0788, 0.4694], ["Al", 0.4992, 0.2681, 0.6044], ["O", 0.9207, 0.414, 0.4389], ["O", 0.0719, 0.1362, 0.9908], ["O", 0.5994, 0.4312, 0.9469], ["O", 0.305, 0.9917, 0.5106], ["O", 0.4838, 0.8803, 0.5214], ["Al", 0.3538, 0.0742, 0.5635], ["N", 0.4871, 0.1233, 0.5367], ["N", 0.782, 0.5889, 0.9415], ["O", 0.0901, 0.0682, 0.4383], ["P", 0.7477, 0.2299, 0.6148], ["P", 0.8712, 0.5467, 0.9101], ["Al", 0.1708, 0.3054, 0.5238], ["O", 0.424, 0.3082, 0.7171], ["O", 0.7852, 0.4762, 0.8762], ["P", 0.1779, 0.8965, 0.9088], ["Al", 0.084, 0.3667, 0.913], ["N", 0.6456, 0.2132, 0.5873], ["O", 0.5418, 0.8945, 0.8879], ["O", 0.5211, 0.7476, 0.5773], ["P", 0.0773, 0.4003, 0.6008], ["O", 0.4851, 0.2714, 0.4883], ["P", 0.5467, 0.3305, 0.9268], ["Al", 0.1517, 0.0165, 0.5235], ["O", 0.3571, 0.3255, 0.9881], ["O", 0.9696, 0.4455, 0.5783], ["Al", 0.5796, 0.0147, 0.7108]]}, "definitions": "The barrier for holes is the channel's valence edge less the insulator's, and that for electrons is the insulator's conduction edge less the channel's. By our own rule, the glass's valence edge passes over one filled level for every 20 anions, which in oxides usually puts it 0.2 to 0.7 eV under the highest, and with nitrogen can put it further. Its conduction edge passes over up to as many empty levels that are spread over fewer than ten atoms.", "run_times": ["r²SCAN and HSE06 on the channel's crystal in our DFT code (8 atoms): 279 s on 16 vCPUs (AMD EPYC).", "melt, quench and vibrations of the glass with PET-MAD, 6 runs (118 atoms): 2,009 to 2,146 s each on 4 vCPUs (AMD EPYC).", "r²SCAN relaxation of the glass in our DFT code, 6 runs (118 atoms): 98 to 514 s each on 16 vCPUs (AMD EPYC, Intel Xeon).", "levels of the glass in our DFT code, once with HSE06 and twice with dielectric-dependent PBE0, 6 runs (118 atoms): 332 to 387 s each on 16 vCPUs (AMD EPYC, Intel Xeon).", "melt and quench of the insulator on the channel with PET-MAD, 10 runs (268 atoms): 627 to 3,423 s each on 16 vCPUs (AMD EPYC, Intel Xeon).", "r²SCAN relaxation of the stack in our DFT code, 10 runs (268 atoms): 294 to 1,040 s each on 16 vCPUs (AMD EPYC, Intel Xeon)."]}